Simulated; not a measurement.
{"formula": "YAg3S3", "space_group": "R-3", "property": "Seebeck coefficient against doping and temperature", "of": {"carriers": "electrons"}, "method": {"name": "Boltzmann equation at a constant relaxation time, on HSE06's bands with spin–orbit coupling, as our own script fitted them to its levels and r²SCAN's", "program": "The DFT code and BoltzTraP2 26.3.1", "known_error": "In our only tests with gaps over 1 eV in r²SCAN, on three oxides and TiCoSb, whose gaps reach 2.2 eV, it fell short of all 14 measured coefficients, typically by a third."}, "notes": ["BoltzTraP2 interpolated the bands from 172 k-points that symmetry leaves distinct, and misses further points near the edges by about 2 meV.", "Each mass is that of one parabolic band with as many electrons and the same conductivity or Seebeck coefficient.", "The values without an axis are for grains of all orientations side by side.", "While one sign of carrier conducts, the coefficient depends on how the relaxation time changes with energy, and not on its length. The second set of values has scattering in proportion to the density of states, which in doped crystals missed measurements by more, nearly always falling short, and sometimes had the wrong sign.", "Doping only moves the Fermi level in the static crystal's bands, which is crude at 10²¹ per cm³. Phonon drag and polarons are left out, and whether the crystal can be so doped or so heated isn't calculated.", "The remaining notes are on the crystal's structure and ground state.", "r²SCAN puts Cu's and Ag's filled d levels too high, so such a compound's gap is typically 0.6 to 1.1 eV too narrow, and can close."], "caution": "Some of these results are doubtful; see the notes after them.", "structure": {"cell": {"a": 7.231, "c": 19.926}, "sites": [["Ag", "18f", 0.0065, 0.2448, 0.1162], ["Y", "6c", 0, 0, 0.3368], ["S", "18f", 0.0065, 0.388, 0.9207]], "relaxed_in": "r²SCAN", "starting_structure": "a calculated one from the Alexandria database"}, "values": {"net_doping_per_cm3": [1e+18, 1e+19, 1e+20, 1e+21], "seebeck_coefficient_microvolt_per_K": {"300 K": [-368, -183, -66, -67], "600 K": [-491, -300, -156, -99], "900 K": [-601, -406, -236, -122]}, "seebeck_coefficient_with_scattering_by_density_of_states_microvolt_per_K": {"300 K": [-307, -127, -7, 28], "600 K": [-404, -211, -47, 21], "900 K": [-483, -287, -107, -10]}, "seebeck_coefficient_by_axis_microvolt_per_K": {"a": {"300 K": [-361, -174, -46, -106], "600 K": [-471, -279, -136, -134], "900 K": [-592, -398, -235, -155]}, "c": {"300 K": [-373, -189, -77, -54], "600 K": [-504, -312, -166, -84], "900 K": [-607, -411, -237, -106]}}, "conductivity_over_relaxation_time_1e18_per_ohm_m_s": {"300 K": [0.077, 0.74, 5.5, 23], "600 K": [0.058, 0.57, 4.4, 22], "900 K": [0.039, 0.38, 3.3, 20]}, "conductivity_over_relaxation_time_by_axis_1e18_per_ohm_m_s": {"a": {"300 K": [0.049, 0.46, 2.8, 8.5], "600 K": [0.033, 0.32, 2.1, 9.9], "900 K": [0.02, 0.2, 1.6, 10]}, "c": {"300 K": [0.13, 1.3, 11, 52], "600 K": [0.11, 1.1, 8.8, 46], "900 K": [0.076, 0.75, 6.6, 40]}}, "fermi_level_above_the_conduction_band_bottom_eV": {"300 K": [-0.04, 0.03, 0.16, 0.33], "600 K": [-0.16, -0.04, 0.12, 0.31], "900 K": [-0.33, -0.14, 0.05, 0.28]}, "conductivity_mass_in_electron_masses": {"300 K": [0.37, 0.38, 0.51, 1.2], "600 K": [0.48, 0.5, 0.65, 1.3], "900 K": [0.72, 0.74, 0.86, 1.4]}, "seebeck_mass_in_electron_masses": {"300 K": [0.38, 0.38, 0.49, 2.3], "600 K": [0.49, 0.51, 0.7, 1.8], "900 K": [0.77, 0.79, 0.94, 1.5]}, "highest_power_factor_over_relaxation_time_1e10_W_per_m_K2_s": {"300 K": 10, "600 K": 22, "900 K": 31}, "doping_at_that_power_factor_per_cm3": {"300 K": 1e+21, "600 K": 1e+21, "900 K": 9e+20}, "seebeck_coefficient_at_that_power_factor_microvolt_per_K": {"300 K": -67, "600 K": -101, "900 K": -130}, "with_a_coefficient_of_at_least_100_microvolt_per_K": {"highest_power_factor_over_relaxation_time_1e10_W_per_m_K2_s": {"300 K": 2.6}, "doping_at_that_power_factor_per_cm3": {"300 K": 2e+19}, "seebeck_coefficient_at_that_power_factor_microvolt_per_K": {"300 K": -132}}, "gap_of_these_bands_eV": 2.24}, "ground_state": {"method": "r²SCAN", "program": "dft", "energy_above_hull_meV_per_atom": 31, "magnetic_order": "none"}, "notes_on_the_results": {"notes": ["The bands are r²SCAN's, corrected by a fit to HSE06's own levels at 34 k-points. Near the edges the fit misses a point that is left out of it by about 3 meV, on average.", "The bands have a gap of 2.24 eV, against a gap of 1.71 eV in r²SCAN with spin–orbit coupling.", "Within 0.3 eV of their bottom, the conduction bands have minima at Γ (one valley).", "The highest power factor is sought among the dopings of 10¹⁷ to 10²¹ per cm³ that give the coefficient the carriers' own sign, and leave the Fermi level within 0.5 eV of the gap. At 300 K it is still rising at one of those limits. At 300 K its coefficient is under 100 μV/K in size, so the carriers' own conduction of heat would leave a poor thermoelectric.", "The remaining notes are on the crystal's structure and ground state.", "The crystal's relaxation moved far from the starting structure."]}, "run_times": {"this_property": ["r²SCAN+SOC single point with band energies, 7 runs (14 atoms, 50 k-points): from 7 s (bands at 4 k-points) to 50 s (bands at 61 k-points) on 16 vCPUs, summing to 3.4 min.", "Gaussian-process model of a hybrid's correction to the bands, 3 runs: 1 s each on 4 vCPUs (AMD EPYC), summing to 3 s.", "HSE06+SOC single point with band energies, 3 runs (14 atoms, 16 k-points, light settings): from 1.8 min to 2.9 min (both of those: bands at 9 k-points) on 32 vCPUs (Intel Xeon), summing to 6.7 min.", "BoltzTraP2, band interpolation and Boltzmann transport (14 atoms, 10 bands, 172 irreducible k-points): 3 s on 4 vCPUs (AMD EPYC).", "BoltzTraP2, band interpolation and search for valleys (14 atoms, 10 bands, 172 irreducible k-points): 2 s on 4 vCPUs (AMD EPYC).", "Together these used 4.5 vCPU-hours."]}}